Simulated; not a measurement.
{"formula": "Sb16Se21S3", "space_group": "P-1", "property": "band gap", "method": {"name": "HSE06, without phonons or spin–orbit coupling", "program": "dft", "known_error": "In our tests on 150 semiconductors to which it gave 1 to 4 eV, HSE06 missed the measured gap by 0.3 eV on average, and was up to about 1 eV too narrow in ionic ones."}, "notes": ["HSE06's band edges were sought on its k-mesh, at points where the ground state's bands lie at or near their edges, and where its own levels pointed to a narrower gap. So a place that symmetry doesn't fix is usually taken from those bands, and is only rough.", "Spin–orbit coupling, which is left out, may narrow this gap.", "Coordinates of k are in the reciprocal axes of the conventional cell."], "values": {"band_gap_eV": 1.47, "gap_type": "indirect", "valence_top_at": "near k = (0.08, 0.13, 0.39)", "conduction_bottom_at": "near k = (0.33, −0.33, 0)", "least_direct_gap_eV": 1.53, "least_direct_gap_at": "near k = (0.22, −0.22, 0)", "band_gap_with_spin_orbit_eV": null}, "structure": {"cell": {"a": 14.046, "b": 14.048, "c": 14.379, "alpha": 108.29, "beta": 108.12, "gamma": 111.15}, "sites": [["Sb", "2i", 0.0374, 0.3669, 0.0291], ["Sb", "2i", 0.1047, 0.6399, 0.361], ["Sb", "2i", 0.1174, 0.1548, 0.1432], ["Sb", "2i", 0.1166, 0.2883, 0.5305], ["Sb", "2i", 0.1318, 0.0984, 0.8561], ["Sb", "2i", 0.1358, 0.9582, 0.4696], ["Sb", "2i", 0.155, 0.6147, 0.6472], ["Sb", "2i", 0.2123, 0.8844, 0.9696], ["Sb", "2i", 0.2896, 0.6173, 0.032], ["Sb", "2i", 0.3429, 0.8817, 0.358], ["Sb", "2i", 0.3628, 0.3984, 0.1414], ["Sb", "2i", 0.3682, 0.5397, 0.5307], ["Sb", "2i", 0.3833, 0.2131, 0.4689], ["Sb", "2i", 0.3842, 0.3445, 0.8531], ["Sb", "2i", 0.4035, 0.8698, 0.6456], ["Sb", "2i", 0.4604, 0.133, 0.97], ["Se", "2i", 0.0305, 0.9, 0.054], ["Se", "2i", 0.053, 0.8621, 0.7908], ["Se", "2i", 0.0972, 0.1549, 0.6286], ["Se", "2i", 0.0987, 0.6536, 0.8735], ["Se", "2i", 0.1016, 0.4743, 0.447], ["Se", "2i", 0.1381, 0.4453, 0.7101], ["Se", "2i", 0.148, 0.7811, 0.5556], ["Se", "2i", 0.1538, 0.0962, 0.3726], ["Se", "2i", 0.1534, 0.6006, 0.1298], ["Se", "2i", 0.1952, 0.3899, 0.2097], ["Se", "2i", 0.2206, 0.3514, 0.9453], ["Se", "2i", 0.3025, 0.1098, 0.7896], ["Se", "2i", 0.3459, 0.8998, 0.871], ["Se", "2i", 0.3509, 0.4056, 0.6268], ["Se", "2i", 0.3623, 0.0532, 0.2909], ["Se", "2i", 0.3904, 0.6977, 0.7104], ["Se", "2i", 0.3989, 0.3458, 0.369], ["Se", "2i", 0.4028, 0.0328, 0.5559], ["Se", "2i", 0.4059, 0.8506, 0.1272], ["Se", "2i", 0.4451, 0.638, 0.2116], ["Se", "2i", 0.4721, 0.6016, 0.9486], ["S", "2i", 0.1203, 0.8086, 0.3025], ["S", "2i", 0.2683, 0.1525, 0.0448], ["S", "2i", 0.3462, 0.7323, 0.4548]], "relaxed_in": "r²SCAN+rVV10", "starting_structure": "an ordered model of a disordered alloy, made by putting other elements into a structure from the Materials Project or the Crystallography Open Database and relaxing it with the learned potential PET-OMat"}, "ground_state": {"method": "r²SCAN+rVV10", "program": "dft", "energy_above_hull_meV_per_atom": 2, "band_gap_eV": 1.16, "band_gap_with_spin_orbit_eV": 1.08, "magnetic_order": "none"}, "notes_on_the_results": {"notes": ["HSE06 with spin–orbit coupling gave no result. For this cell, the quick way to the hybrid's levels needs more memory than its run had here, and the other way might outlast the hours that it's given."]}, "run_times": {"this_property": ["HSE06 single point with band energies, 2 runs (80 atoms, 4 k-points, bands at 3 k-points): 3.2 to 5.3 min each on 32 vCPUs (AMD EPYC).", "The DFT code, check of an input that wasn't run, unfinished: 76 s on 32 vCPUs (Intel Xeon).", "Together these used 5.2 vCPU-hours."]}}